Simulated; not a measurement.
{"formula": "Ce5N4F", "space_group": "C2/m", "property": "electric field gradients and quadrupole couplings", "method": {"name": "r²SCAN", "program": "dft", "known_error": "In our tests on 74 crystals, none a known magnet or with a U, 83 quadrupole couplings lay typically 10% from the measured ones, but small ones can be far off, and in four salts with nearly degenerate d orbitals Fe's Mössbauer splittings were mostly 1.6 to 3 times too large."}, "notes": ["The gradients are for atoms at rest. Vzz is the tensor's principal value of largest size. A coupling is the size of eQVzz/h, for the isotope's tabulated quadrupole moment Q (Stone, IAEA, INDC(NDS)-0833, 2021). A site's number counts its element's sites in the structure's order.", "Spin–orbit coupling is left out, which can move the gradients at and beside Ce. In our tests it moved some heavy elements' by next to nothing, and Bi's in Bi₂Se₃ by over half.", "The gradients are those of the magnetic state, whose order, uneven filling of the orbitals or slight distortion can give a site a gradient or an asymmetry that the structure's symmetry forbids. Where it makes a site's atoms differ, the largest is given. An NQR line leaves out the hyperfine field of that order, which would split it.", "The remaining notes are on the crystal's structure and ground state.", "r²SCAN leaves the 4f electron of trivalent Ce at the Fermi level, which can make an insulator a metal. A partly filled 4f shell has several states in r²SCAN, and a calculation can end in one that is up to 0.1 eV per atom above the lowest.", "r²SCAN can give a metal moments that are too large, or that the real one lacks, and can choose the wrong order."], "caution": "Some of these results are doubtful; see the notes after them.", "values": {"sites": {"Ce1": {"Vzz_1e21_V_per_m2": null}, "Ce2": {"Vzz_1e21_V_per_m2": null}, "Ce3": {"Vzz_1e21_V_per_m2": null}, "N1": {"Vzz_1e21_V_per_m2": 0.4, "asymmetry": 0.4, "Vzz_axis": "at 78° to its shortest bond (to Ce)", "isotope": "14N", "quadrupole_coupling_size_MHz": 0.196, "highest_NQR_line_MHz": 0.167}, "N2": {"Vzz_1e21_V_per_m2": -0.19, "asymmetry": 0.69, "Vzz_axis": "at 24° to its shortest bond (to Ce)", "isotope": "14N", "quadrupole_coupling_size_MHz": 0.093, "highest_NQR_line_MHz": 0.086}, "F": {"Vzz_1e21_V_per_m2": -0.19, "asymmetry": 0.25}}}, "structure": {"cell": {"a": 11.973, "b": 3.591, "c": 8.873, "beta": 119.66}, "sites": [["Ce", "2a", 0, 0, 0], ["Ce", "4i", 0.2059, 0, 0.8094], ["Ce", "4i", 0.3954, 0, 0.6098], ["N", "4i", 0.1987, 0, 0.3042], ["N", "4i", 0.3967, 0, 0.0971], ["F", "2c", 0, 0, 0.5]], "relaxed_in": "r²SCAN", "starting_structure": "a calculated one from the Alexandria database"}, "ground_state": {"method": "r²SCAN", "program": "dft", "energy_above_hull_meV_per_atom": 8, "magnetic_order": "antiferromagnetic"}, "notes_on_the_results": {"notes": ["In 10²¹ V/m², Vzz comes out as +1.67 (asymmetry 0.52) at Ce1, +15.1 (asymmetry 0.09) at Ce2 and −15.5 (asymmetry 0.28) at Ce3. That isn't given as a value, since the f shell may be partly filled, and this calculation can't be relied on for which of its orbitals are filled.", "By Löwdin's projections, N1's p orbital along the axis of Vzz holds 1.36 electrons, and the two across it 1.36 each on average; N2's p orbital along the axis of Vzz holds 1.36 electrons, and the two across it 1.36 each on average. These counts move charge from anions to cations, so they compare only between sites with like neighbours, and to about 0.03 electron. In our tests an imbalance of under 0.2 electron followed the gradient poorly.", "At F, a coarser mesh of k-points may change the gradient by up to a quarter, or by 0.04 × 10²¹ V/m² where it is small."]}, "run_times": {"this_property": ["r²SCAN single point with electric field gradients, 3 runs (20 atoms, spin-polarised): from 13 min (270 k-points) to 17 min (540 k-points) on 16 vCPUs (Intel Xeon), summing to 45 min.", "r²SCAN single point with electric field gradients, stopped by an error (20 atoms, 540 k-points, spin-polarised): 23 min on 16 vCPUs (Intel Xeon).", "r²SCAN single point (20 atoms, 270 k-points, spin-polarised): 12 min on 16 vCPUs (Intel Xeon).", "Together these used 21 vCPU-hours."]}}